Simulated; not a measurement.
{"title": "The residual resistivity of CuAl2 (θ phase) with Cu on sites of Al, 11.9 for each 100 of all its sites, which is 18% of its Al sites", "composition, at.%": {"Cu": 45.2, "Al": 54.8}, "the perfect crystal": "CuAl2 (θ phase), I4/mcm (140)", "series": ["The residual resistivity of CuAl2 (θ phase) with Cu on sites of Al", "The residual resistivity of CuAl2 (θ phase) with defects, about 12 for each 100 of all the crystal's sites", "The residual resistivity of aluminides with the other element on sites of Al, about 12 for each 100 of all the crystal's sites"], "method": "The Kubo–Greenwood formula, summed by our own script on the levels and velocities of plane-wave PAW DFT in VASP 6.6.1, in r²SCAN, PBEsol and LDA, all on structures that PBEsol relaxed at 400 eV on 2×2×2 k-points. Each method has one self-consistent run on each cell, on 8 other inequivalent k-points, at 400 eV, with a Gaussian smearing of 0.1 eV and the PBE PAW datasets Al and Cu. The runs have no spin, and no moments were tried. A periodic cell conducts perfectly by itself, so each one's conductivity, as a mean over directions, was summed with an added scattering rate η of 0.1 to 0.5 eV (a Lorentzian's half width), and fitted to 1/(ρ + aη) + cη. The result is the cells' mean ρ, and the extrapolation is our own. The atoms are at rest, so it leaves out phonons, as well as grain boundaries, surfaces, spin–orbit coupling and localisation beyond the cell.", "structures found by": "Three supercells of different shapes each had 70 Cu and 140 Al sites. In each, 25 random Al atoms were replaced by Cu. Each cell was shaken and relaxed on the learned potential PET-MAD, and PBEsol then relaxed its atoms and its cell. The disorder is frozen in, and wasn't annealed. We didn't calculate whether the crystal would hold so much, or would hold it in this form, so a real film may instead have other defects, clusters or a second phase.", "our tests": "We compared about 680 of our results with about 3 defects for each 100 sites, in PBEsol, with the dilute limit by another method and program, which they needn't match exactly. In hosts with ample carriers, about 530 defects with no spin gave a median of 0.99 times that limit, with four fifths between 0.78 and 1.22 times, and all between 0.3 and 2.5. Another 70 weak scatterers, whose limit is under 5 µΩ·cm, gave 0.8 to 2.3 times, and 34 that were run with spin 0.2 to 1.9. In semimetals and other hosts with few carriers, 46 gave 0.1 to 3.3 times. That leaves out the cases that we call unresolved and ten whose guests lay in another place, and no larger amount was compared. The functionals share these errors, so their spread is no bound on them.", "lab check": "This method narrowly passed its lab check on crystals. r²SCAN (or PBEsol, for three with moments) was off by a factor of 1.32 on average, where our limit for passing is 1.35, against the measured residual resistivities of 21 crystals with 2 to 26% of vacancies or solutes. It gave 0.6 to 1.3 times the measured value, but 3.5 times for one nitride whose perfect crystal is unstable. It put in the right order all ten pairs that differ only in amount, and whose measured values differ by over 20%. None had interstitials or exchanged atoms, and none was of NiAl, TiN, Ru, Mo, Rh or Ir.", "doubts": ["Some of these results are doubtful; see the notes after them."], "results": {"r²SCAN": {"the residual resistivity, in µΩ·cm": 24.5, "the same from each cell alone, µΩ·cm": [20.4, 32.5, 20.7], "the same from η of 0.2 to 0.6 eV, µΩ·cm": 26.8, "the same for the perfect crystal, which should give zero, µΩ·cm": 0.8, "states at the Fermi level, per eV and atom": 0.31, "the perfect crystal's states there": 0.29}, "PBEsol": {"the residual resistivity, in µΩ·cm": 22.5, "the same from each cell alone, µΩ·cm": [19.0, 29.4, 19.1], "the same from η of 0.2 to 0.6 eV, µΩ·cm": 24.5, "the same for the perfect crystal, which should give zero, µΩ·cm": 0.7, "states at the Fermi level, per eV and atom": 0.33, "the perfect crystal's states there": 0.31}, "LDA": {"the residual resistivity, in µΩ·cm": 21.8, "the same from each cell alone, µΩ·cm": [18.5, 28.4, 18.5], "the same from η of 0.2 to 0.6 eV, µΩ·cm": 23.8, "the same for the perfect crystal, which should give zero, µΩ·cm": 0.7, "states at the Fermi level, per eV and atom": 0.33, "the perfect crystal's states there": 0.31}}, "the methods' range, as % of their mean": 12, "the resistivity over the number of defects for each 100 of all the sites, µΩ·cm": {"r²SCAN": 2.1, "PBEsol": 1.9, "LDA": 1.8}, "each element's rough share of the states at the Fermi level within the atoms' spheres, in r²SCAN, %": {"Cu": 67, "Al": 33}, "the relaxed cells, in PBEsol": {"density, g/cm³": 5.19, "the perfect crystal's density, g/cm³": 4.49, "swelling over the perfect crystal with as many sites, % by volume (unsure by 0.5 points or more)": -3.9, "the largest principal strain of any cell against the perfect crystal, at equal volumes, % (unsure by up to 2 points)": 10.0, "rms move of the atoms from their sites, Å": 0.24, "shortest and typical distance from an atom of the first element to the nearest of the second, Å": {"Cu–Cu": [2.28, 2.37], "Cu–Al": [2.36, 2.5], "Al–Al": [2.57, 2.71]}}, "the first cell": {"vectors, Å": [[-11.975, -5.806, 4.528], [-6.129, 11.849, -4.597], [-3.044, -9.007, -11.804]], "atoms, Å": [["Al", -17.17, -2.02, -9.59], ["Al", -15.83, -6.6, -7.22], ["Al", -16.05, -4.89, -9.66], ["Al", -17.22, -3.76, -7.21], ["Al", -14.27, 0.81, -11.78], ["Al", -13.05, -3.94, -9.46], ["Al", -13.01, -2.15, -11.78], ["Al", -14.18, -0.94, -9.44], ["Al", -10.15, -1.11, -11.7], ["Al", -10.01, 0.76, -14.11], ["Al", -11.18, 1.98, -11.8], ["Al", -13.02, -9.85, -4.91], ["Al", -12.94, -8.08, -7.22], ["Al", -14.09, -6.73, -4.9], ["Al", -10.0, -6.95, -7.21], ["Al", -10.02, -5.08, -9.47], ["Al", -11.17, -3.83, -7.11], ["Al", -8.17, 0.76, -11.76], ["Al", -7.01, -3.97, -9.48], ["Al", -7.11, -2.06, -11.87], ["Al", -8.18, -1.04, -9.43], ["Al", -8.1, -5.05, -7.11], ["Al", -13.05, 2.02, -9.46], ["Al", -6.93, -8.0, -7.19], ["Al", -8.07, -6.86, -4.81], ["Al", -5.09, -2.06, -9.42], ["Al", -4.01, -5.19, -9.45], ["Al", -5.07, -3.97, -7.12], ["Al", -11.07, -8.0, -4.84], ["Al", -16.09, -0.93, -7.17], ["Al", -16.19, 0.9, -9.6], ["Al", -17.19, 2.04, -7.1], ["Al", -14.14, 0.92, -7.02], ["Al", -13.06, -2.0, -6.98], ["Al", -11.09, 3.91, -9.46], ["Al", -10.11, 0.8, -9.38], ["Al", -11.15, 2.03, -7.09], ["Al", -2.11, -5.14, -7.02], ["Al", -7.08, 1.97, -9.4], ["Al", -8.14, 4.87, -9.44], ["Al", -9.96, -6.83, -2.49], ["Al", -10.01, -4.96, -4.8], ["Al", -11.11, -3.79, -2.52], ["Al", -8.27, 0.77, -7.05], ["Al", -6.99, -3.91, -4.79], ["Al", -7.03, -2.09, -7.09], ["Al", -8.12, -0.93, -4.72], ["Al", -17.14, -1.99, -4.77], ["Al", -4.01, -0.9, -7.08], ["Al", -16.05, -4.87, -4.76], ["Al", -5.08, -2.01, -4.71], ["Al", -10.09, 4.93, -6.97], ["Al", -3.91, -5.04, -4.76], ["Al", -5.02, -3.85, -2.38], ["Al", -14.0, -4.82, -2.6], ["Al", -12.98, -7.93, -2.49], ["Al", -2.14, -0.89, -4.7], ["Al", -17.25, 3.87, -4.73], ["Al", -16.11, -0.94, -2.38], ["Al", -15.97, 0.87, -4.77], ["Al", -17.14, 2.11, -2.44], ["Al", -8.04, -4.95, -2.4], ["Al", -12.94, 2.21, -4.76], ["Al", -13.05, 3.92, -7.05], ["Al", -14.14, 5.05, -4.7], ["Al", -14.15, 0.96, -2.44], ["Al", -12.93, -3.79, -0.16], ["Al", -13.0, -1.92, -2.66], ["Al", -14.13, -0.82, -0.14], ["Al", -10.01, -0.86, -2.48], ["Al", -10.03, 0.92, -4.73], ["Al", -11.15, 2.17, -2.41], ["Al", -8.15, 6.84, -7.07], ["Al", -6.98, 2.06, -4.63], ["Al", -7.0, 3.81, -7.0], ["Al", -8.1, 4.88, -4.59], ["Al", -11.01, -1.87, 0.0], ["Al", -16.08, 5.03, -2.3], ["Al", -9.96, -4.95, -0.1], ["Al", -11.09, -3.8, 2.25], ["Al", -6.84, -3.7, -0.07], ["Al", -6.98, -1.99, -2.39], ["Al", -8.1, -0.88, -0.06], ["Al", -3.98, -0.93, -2.28], ["Al", -4.1, 1.03, -4.81], ["Al", -5.08, 2.01, -2.32], ["Al", -2.05, 0.98, -2.21], ["Al", -6.94, 8.01, -4.63], ["Al", -7.08, 9.79, -6.94], ["Al", -2.09, -0.84, 0.03], ["Al", -14.13, 6.96, -2.22], ["Al", -12.9, 2.26, -0.11], ["Al", -13.07, 4.08, -2.29], ["Al", -10.14, 4.94, -2.33], ["Al", -10.03, 6.81, -4.65], ["Al", -11.16, 8.08, -2.35], ["Al", -10.01, 0.98, -0.06], ["Al", -14.12, -6.8, -9.55], ["Al", -8.16, 6.81, -2.31], ["Al", -7.05, 1.99, -0.16], ["Al", -11.1, -4.06, -11.9], ["Al", -4.16, 4.89, -2.47], ["Al", -16.11, 1.09, -0.02], ["Al", -11.17, -8.14, -9.47], ["Al", -10.08, -10.97, -9.4], ["Al", -8.17, -5.12, -11.83], ["Al", -6.97, -9.86, -9.6], ["Al", -8.05, -7.01, -9.6], ["Al", -17.2, -7.96, -9.55], ["Al", -12.97, -1.9, 2.25], ["Al", -5.15, -3.96, -11.77], ["Al", -14.21, -10.94, -7.28], ["Al", -19.1, -3.96, -9.64], ["Al", -19.13, -2.09, -11.83], ["Al", -20.22, -1.03, -9.39], ["Cu", -18.01, -5.87, -8.39], ["Cu", -6.07, -0.07, -10.58], ["Cu", -15.1, -2.88, -10.66], ["Cu", -15.11, -2.97, -8.31], ["Cu", -12.15, -0.07, -12.94], ["Cu", -12.15, -0.05, -10.61], ["Cu", -5.13, -8.09, -9.42], ["Cu", -15.06, -8.84, -6.06], ["Cu", -15.01, -8.84, -3.73], ["Cu", -13.91, -4.81, -7.03], ["Cu", -12.05, -5.99, -8.32], ["Cu", -11.98, -5.96, -5.99], ["Cu", -11.19, -2.15, -9.4], ["Cu", -9.08, -3.08, -10.63], ["Cu", -9.06, -3.07, -8.29], ["Cu", -8.99, -8.92, -6.01], ["Cu", -15.12, 2.93, -8.26], ["Cu", -6.08, -5.97, -8.31], ["Cu", -6.01, -5.96, -5.96], ["Cu", -3.94, -6.96, -7.25], ["Cu", -18.15, 0.0, -8.31], ["Cu", -18.08, 0.02, -5.97], ["Cu", -15.15, -2.91, -5.98], ["Cu", -15.07, -2.85, -3.67], ["Cu", -12.91, -3.72, -4.84], ["Cu", -14.11, -0.86, -4.83], ["Cu", -12.17, -0.02, -8.26], ["Cu", -12.07, 0.06, -5.92], ["Cu", -10.15, -1.05, -7.2], ["Cu", -9.14, 2.81, -10.56], ["Cu", -9.1, 2.9, -8.21], ["Cu", -7.11, 3.78, -11.67], ["Cu", -12.02, -5.91, -3.66], ["Cu", -12.01, -5.87, -1.31], ["Cu", -11.06, -1.91, -4.7], ["Cu", -9.07, -2.96, -5.94], ["Cu", -9.01, -2.97, -3.59], ["Cu", -6.13, -0.05, -8.23], ["Cu", -6.12, -0.01, -5.9], ["Cu", -5.16, 2.1, -7.02], ["Cu", -5.99, -5.91, -3.61], ["Cu", -12.11, 5.98, -5.85], ["Cu", -3.08, -2.96, -5.91], ["Cu", -3.01, -2.94, -3.56], ["Cu", -19.11, 2.1, -4.9], ["Cu", -6.12, 5.89, -8.17], ["Cu", -6.14, 5.9, -5.83], ["Cu", -15.12, 3.0, -5.92], ["Cu", -15.09, 3.02, -3.58], ["Cu", -14.96, -2.86, -1.33], ["Cu", -3.01, 2.91, -3.52], ["Cu", -12.09, 0.16, -3.6], ["Cu", -12.06, 0.08, -1.26], ["Cu", -11.06, 4.01, -4.62], ["Cu", -9.07, 2.91, -5.87], ["Cu", -9.06, 2.9, -3.52], ["Cu", -12.01, -5.84, 1.03], ["Cu", -11.99, -5.86, 3.38], ["Cu", -9.04, -2.91, -1.25], ["Cu", -8.98, -2.94, 1.1], ["Cu", -8.11, 0.89, -2.34], ["Cu", -6.02, 0.0, -3.55], ["Cu", -6.02, -0.03, -1.2], ["Cu", -5.15, 3.79, -4.68], ["Cu", -9.06, 8.84, -5.8], ["Cu", -9.04, 8.87, -3.47], ["Cu", -15.06, 3.0, -1.24], ["Cu", -18.03, -5.94, -10.74], ["Cu", -17.25, -3.79, -11.87], ["Cu", -12.14, 6.05, -3.51], ["Cu", -12.05, 6.07, -1.16], ["Cu", -4.92, -1.95, 0.01], ["Cu", -12.11, 0.16, 1.08], ["Cu", -15.1, -8.8, -8.39], ["Cu", -14.08, -4.96, -11.71], ["Cu", -13.06, -9.83, -9.6], ["Cu", -9.09, 2.97, -1.2], ["Cu", -12.03, -6.03, -10.66], ["Cu", -6.92, 3.75, -2.34], ["Cu", -6.15, 5.9, -3.5], ["Cu", -9.11, -3.04, -12.99], ["Cu", -17.08, 3.97, -0.01], ["Cu", -8.15, -0.96, -14.15], ["Cu", -12.16, -11.85, -8.38], ["Cu", -12.16, -11.88, -6.06], ["Cu", -16.2, -0.89, -11.84], ["Cu", -11.11, -9.86, -7.21], ["Cu", -9.12, -9.0, -10.68], ["Cu", -9.01, -8.95, -8.34], ["Cu", -3.92, 0.87, -0.03], ["Cu", -3.07, 3.03, -1.18], ["Cu", -6.07, -6.02, -10.66], ["Cu", -4.06, -6.98, -11.81], ["Cu", -9.21, 2.85, -15.22], ["Cu", -9.12, 2.75, -12.89]]}, "notes_on_the_results": {"doubts": ["In r²SCAN, PBEsol and LDA the cells differ so much that the value is over 15% unsure.", "In the relaxation up to 27% of a cell's atoms on sites moved by over 0.6 Å, so the lattice has partly rebuilt itself, and the name says only how it began.", "A cell changed its shape by 10%, which a film's surroundings might not allow."]}, "run_times": ["relaxations with the learned potential PET-MAD, and not DFT, 4 runs (210 atoms): 43 to 175 s each on 4 vCPUs (AMD EPYC).", "PBEsol relaxation, in VASP, 7 runs (210 atoms): 405 to 6,251 s each on 32 vCPUs (AMD EPYC, Intel Xeon).", "r²SCAN single point with optical matrix elements, in VASP, 6 runs (210 atoms): 1,344 to 2,961 s each on 32 vCPUs (AMD EPYC, Intel Xeon).", "PBEsol single point with optical matrix elements, in VASP, 6 runs (210 atoms): 1,406 to 4,031 s each on 32 vCPUs (AMD EPYC, Intel Xeon).", "LDA single point with optical matrix elements, in VASP, 6 runs (210 atoms): 1,351 to 2,719 s each on 32 vCPUs (AMD EPYC)."]}